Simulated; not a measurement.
{"what": "the Ga 2p, Si 2p and N 1s XPS lines at a defect", "defect": "a dangling bond on Ga, backed by three N", "place": "0.6 Å into the Al₀.₂₅Ga₀.₇₅N from interface 1, the metal face, (0001), of Al₀.₂₅Ga₀.₇₅N under Si₃N₄", "stack": "Si₃N₄ on the polar faces of Al₀.₂₅Ga₀.₇₅N", "series": ["XPS lines: the dangling bonds of one stack, in a stack of Si₃N₄ on the polar faces of Al₀.₂₅Ga₀.₇₅N", "XPS lines: the dangling bond left at site 160 in a stack of Si₃N₄ on the polar faces of Al₀.₂₅Ga₀.₇₅N, and in stacks of the same bonding, by the channel's share of Al"], "model": "The clean cell has 292 atoms and is 11.5 × 11.5 Å in the plane. It repeats 12 Å of Al₀.₂₅Ga₀.₇₅N and 11 Å of amorphous Si₃N₄, with no vacuum. In the plane the Al₀.₂₅Ga₀.₇₅N has r²SCAN's lattice constant of GaN (a = 3.184 Å). About a quarter of each plane's cations are Al, at random, but its band edges are an ordered alloy's. The film is one small network of about 3.0 g/cm³, which stands in for the glass. 10% of its atoms are H, which its band edges and permittivity leave out. Interface 1 has ten Ga–N and three Al–N bonds to the film. Interface 2 has seven N–Si bonds to the film, with three threefold N atoms left unbonded to it. Both faces' bonding was chosen by counting electrons, to fill every bond and to offset the crystal's polarisation. In r²SCAN the highest filled level, which lies mostly on N in the film, is 0.5 eV over the channel's valence edge. The cell has one twofold N atom, five fourfold N atoms and one fivefold Si atom. The cell has the bonds of a model of Si₃N₄ on the polar faces of GaN. That is one of 48 networks that were annealed by switching bonds under a model of springs, with 21 H atoms on chosen sorts of site. The learned potential PET-MAD relaxed the lowest, and r²SCAN chose among eight for a low energy, a clean gap, a small field in the channel and a usual density. The cell was aged until 47 anneals and pushes with PET-MAD proposed nothing that r²SCAN put 0.01 eV lower. r²SCAN then relaxed its atoms and its period. A real interface has many local structures, and this is only one.", "method": "XPS binding energies by ΔSCF in VASP 6.6.1, with plane waves to 420 eV and PAW potentials, in the screened hybrid HSE06, the meta-GGA r²SCAN and the GGA PBEsol, each self-consistent. A binding energy is the total energy with one core electron taken from one atom, less the ground state's, with the atoms held. The valence electrons relax about the hole. The hole is spherical and has no spin, and the other core electrons are frozen, so there are no multiplets, spin–orbit splittings, satellites or widths. The structures were relaxed beforehand in our DFT code's HSE06. The runs have the one k-point (¼, ¼, ¼). The electron leaves the cell, and the hole's periodic images are removed by this study's own solution of Komsa and Pasquarello's model, with the layers' calculated optical permittivities. That leaves a lone hole at its nearest interface, with the thick layer on each side going on for ever, and with any layer of under 8.5 Å between them as it is. No layer has free carriers. The defect has the lowest form that a search found near its site, from starts that were built by rule or proposed by learned potentials. It's named as it was built, and its bonds show what it became. Only a few of the added and near atoms have a hole. Most near ones were picked for a bond to an added atom or for the largest change of their potential in our DFT code, so they aren't typical. Each charge has the spin that a search for lower electronic states found in our DFT code, and keeps it with the hole. Of the charges that stayed at the defect, those given are up to three that HSE06 has lowest as the Fermi level crosses the gap of Al₀.₂₅Ga₀.₇₅N, with the one at its top, and the neutral one of a bare O vacancy. None under −4 was tried, and those over +4 only for some impurities and added protons. The defect's own images are removed by that model too, with static permittivities, and its cell is lined up with the clean stack at the far atoms. The PAW files are Al_GW, Ga_d, H, N and Si_GW. VASP's warning from BRMIX comes once, as a charged cell's run starts from neutral atoms' densities, and is harmless there. Where mixing didn't settle, a run went on by direct minimisation, and any error from FEXCP is that first try's.", "known_errors": "Against measurements, this study's HSE06 values (r²SCAN's at metals) were off on average by 0.32 eV (28.4%) in 55 shifts of atoms at interfaces or defects (with the right sign in 50 of the 51 of 0.3 eV or more), 0.33 eV (12.1%) in 16 shifts between layers (with the right sign in 16 of the 16 of 0.3 eV or more) and 0.42 eV (42% of a typical shift of 1 eV) in 38 lines counted from another element's or from a metal's Fermi level. Our marks are 25% with nine right signs in ten for each of the first two groups, and 0.5 eV for the third. By those, the first misses. Without GeO₂'s values, whose miss led us to change Ge's PAW file, the first group was 0.29 eV (26.6%) off, and the first misses. 49 more measured values have no calculated one. A measured peak's assignment to a bonding is itself often inferred, and some were measured on another shell, as Ga's and Ge's 3d. Of the shifts in the first two groups, Ga's 6 were 0.39 eV (55%) off, too small; Si's 36 were 0.20 eV (10.8%) off. As a test of the frozen core, HSE06's shifts between gas molecules were set against all-electron ΔSCF in PySCF: Ga 2p was, on average over 2 shifts, 0.08 eV (5%) too large; Si 2p was, on average over 5 shifts, 0.26 eV (12%) too large; N 1s was, on average over 5 shifts, 0.07 eV (2%) off. In r²SCAN, a cell of twice the area moved six shifts in three clean stacks by up to 0.04 eV (4% of a shift of 1 eV), and a 4 × 4 mesh of k-points by up to 0.01. A shift between two layers includes this model's interface dipole. Its error can only be judged from the band offsets, which have the functional's own error too. In our DFT code's HSE06 its barrier for holes from Al₀.₂₅Ga₀.₇₅N into amorphous Si₃N₄, at its (0001) face, is 0.83 eV (19% of the latter layer's calculated gap) under one laboratory's measurement. Over this study's defects the size checks average 0.02, 0.03 and 0.07 eV at charges 0, ±1 and ±2 (about 9, 3 and 6% of the initial-state changes), though far-reaching forms have none. At ±3 and ±4, where few have one, the correction for the defect's images averages 0.4 eV (25%). No higher charge has one, so those are the least sure. ", "notes": ["With the defect in charge −1, the defect has rebonded, and left the site at which it was built."], "conventions": "A shift is positive where the binding energy is higher, and counts from a layer's mean line in the clean stack: Ga 2p and N 1s from that of the Al₀.₂₅Ga₀.₇₅N and Si 2p from that of the amorphous Si₃N₄. A mean line is that of the layer's regular inner atoms, with their mean initial state and the mean screening of up to three of them. A shift's initial-state part is that of the core's Kohn–Sham level in the ground state, and its final-state part is the rest, which comes from how the hole is screened. Each binding energy is calculated as a difference from the same line in a gas, and put on an absolute scale by the measured Si 2p at 107.3 eV in SiH₄ (as given in Ozaki, arXiv:1607.05544, 2016) and N 1s at 405.56 eV in NH₃ (as given in Huang, J. Chem. Theory Comput., 20, 7990, 2024). A shift uses no measured value. The valence edge of Al₀.₂₅Ga₀.₇₅N is its bulk's, at the layer's middle in the clean stack, in each functional's own bands, and a crystal's includes spin–orbit coupling. Its distance from this cell's last filled level is our DFT code's, with r²SCAN's for PBEsol. A measurement from the Fermi level is higher by that level's height over the edge. An IAO charge is an atom's charge in our DFT code's intrinsic atomic orbitals, in HSE06, without the hole. Atoms keep their numbers in the clean stack. A depth counts from the plane that divides two layers, which an interface's own atoms can lie on either side of. Interface 1 is the metal face, (0001), of Al₀.₂₅Ga₀.₇₅N under Si₃N₄. Interface 2 is the N face, (000-1), of Al₀.₂₅Ga₀.₇₅N under Si₃N₄. Added atoms follow the last. A change is an atom's binding energy with the defect, less its own in the clean stack. Places in Å count from the defect's centre, with z across the layers. A size check is what a cell of twice the area, relaxed again, would add to a line's initial-state part, going by the potential at that atom in our DFT code's HSE06. The values don't include it.", "mean_lines_of_the_clean_stack": [{"line": "Ga 2p", "layer": "Al₀.₂₅Ga₀.₇₅N", "inner_atoms": 33, "of_which_a_hole_counts_in_the_mean": 1, "shift_eV": "the zero", "Ga 2p binding energy from the valence edge of Al₀.₂₅Ga₀.₇₅N, less that of gaseous GaCl₃ from the vacuum, eV": {"HSE06": -11.27, "r²SCAN": -10.68, "PBEsol": -10.37}, "standard_deviation_of_their_initial_state_shifts_in_PBEsol_eV": 0.07, "slope_of_the_layer's_initial_state_shifts_along_z_in_PBEsol_eV_per_nm": -0.14, "part of the line that is screening by the other layers, in the continuum model, eV": 0.01}, {"line": "N 1s", "layer": "Al₀.₂₅Ga₀.₇₅N", "inner_atoms": 45, "of_which_a_hole_counts_in_the_mean": 1, "shift_eV": "the zero", "N 1s binding energy from the valence edge of Al₀.₂₅Ga₀.₇₅N, eV": {"HSE06": 395.01, "r²SCAN": 395.48, "PBEsol": 395.91}, "standard_deviation_of_their_initial_state_shifts_in_PBEsol_eV": 0.23, "slope_of_the_layer's_initial_state_shifts_along_z_in_PBEsol_eV_per_nm": -0.14, "part of the line that is screening by the other layers, in the continuum model, eV": 0.01}, {"line": "Si 2p", "layer": "amorphous Si₃N₄", "inner_atoms": 28, "of_which_a_hole_counts_in_the_mean": 3, "shift_eV": "the zero", "Si 2p binding energy from the valence edge of Al₀.₂₅Ga₀.₇₅N, eV": {"HSE06": 99.85, "r²SCAN": 100.35, "PBEsol": 100.45}, "standard_deviation_of_their_initial_state_shifts_in_PBEsol_eV": 0.46, "slope_of_the_layer's_initial_state_shifts_along_z_in_PBEsol_eV_per_nm": 0.28, "part of the line that is screening by the other layers, in the continuum model, eV": -0.02}, {"line": "N 1s", "layer": "amorphous Si₃N₄", "inner_atoms": 38, "of_which_a_hole_counts_in_the_mean": 3, "shift_eV": {"HSE06": 0.16, "r²SCAN": 0.19, "PBEsol": 0.14}, "N 1s binding energy from the valence edge of Al₀.₂₅Ga₀.₇₅N, eV": {"HSE06": 395.16, "r²SCAN": 395.67, "PBEsol": 396.05}, "standard_deviation_of_their_initial_state_shifts_in_PBEsol_eV": 0.32, "slope_of_the_layer's_initial_state_shifts_along_z_in_PBEsol_eV_per_nm": 0.28, "part of the line that is screening by the other layers, in the continuum model, eV": -0.02}], "the_same_atoms_in_the_clean_stack": [{"atom": "Ga137", "place": "0.6 Å into the Al₀.₂₅Ga₀.₇₅N from interface 1", "bonds_angstrom": {"H160": 1.607, "N121": 1.96, "N124": 1.978, "N132": 1.984}, "iao_charge": 0.7, "Ga 2p shift, eV": {"HSE06": -0.11, "r²SCAN": -0.09, "PBEsol": -0.09}, "parts_of_PBEsol's_shift_eV": {"initial_state": -0.03, "final_state": -0.06}}, {"atom": "Si201", "place": "2.1 Å into the amorphous Si₃N₄ from interface 1", "bonds_angstrom": {"N272": 1.75, "N278": 1.794, "N241": 1.844, "N157": 1.925}, "iao_charge": 1.4, "Si 2p shift, eV": {"HSE06": 0.6, "r²SCAN": 0.51, "PBEsol": 0.48}, "parts_of_PBEsol's_shift_eV": {"initial_state": 0.74, "final_state": -0.26}}, {"atom": "N157", "place": "1.4 Å into the amorphous Si₃N₄ from interface 1", "bonds_angstrom": {"H158": 1.026, "Si214": 1.889, "Si201": 1.925, "Ga140": 2.109}, "iao_charge": -0.85, "N 1s shift, eV": {"HSE06": 1.67, "r²SCAN": 1.68, "PBEsol": 1.49}, "parts_of_PBEsol's_shift_eV": {"initial_state": 1.11, "final_state": 0.38}}], "with_the_defect": [{"charge": "+1", "net_spin_moment_mu_B": 0, "Fermi levels at which our DFT code's HSE06 has it lowest of the charges that stayed at the defect, in eV over the valence edge of Al₀.₂₅Ga₀.₇₅N where that layer comes nearest, in a gap of 3.72 eV": [0.0, 2.66], "place": "1.1 Å into the Al₀.₂₅Ga₀.₇₅N from interface 1", "atoms_with_a_hole": [{"atom": "Ga137", "which": "0.0 Å from the defect's centre", "place": "1.1 Å into the Al₀.₂₅Ga₀.₇₅N from interface 1", "bonds_angstrom": {"N121": 1.877, "N132": 1.892, "N124": 1.894}, "bond_angles_degrees": [117, 119, 122], "iao_charge": 0.92, "Ga 2p shift, eV": {"HSE06": 1.31, "r²SCAN": 1.24, "PBEsol": 1.18}, "parts_of_PBEsol's_shift_eV": {"initial_state": 1.19, "final_state": -0.01}, "change_eV": {"HSE06": 1.42, "r²SCAN": 1.33, "PBEsol": 1.27}, "parts_of_PBEsol's_change_eV": {"initial_state": 1.22, "final_state": 0.05}, "size_check_eV": 0.02}, {"atom": "Si201", "which": "4.1 Å from the defect's centre", "place": "2.2 Å into the amorphous Si₃N₄ from interface 1", "bonds_angstrom": {"N278": 1.741, "N272": 1.749, "N241": 1.835, "N157": 1.909}, "iao_charge": 1.42, "Si 2p shift, eV": {"HSE06": 0.92, "r²SCAN": 0.85, "PBEsol": 0.81}, "parts_of_PBEsol's_shift_eV": {"initial_state": 0.99, "final_state": -0.18}, "change_eV": {"HSE06": 0.33, "r²SCAN": 0.34, "PBEsol": 0.33}, "parts_of_PBEsol's_change_eV": {"initial_state": 0.26, "final_state": 0.07}, "size_check_eV": 0.02}, {"atom": "N157", "which": "4.0 Å from the defect's centre", "place": "1.4 Å into the amorphous Si₃N₄ from interface 1", "bonds_angstrom": {"H158": 1.028, "Si214": 1.896, "Si201": 1.909, "Ga140": 2.117}, "iao_charge": -0.85, "N 1s shift, eV": {"HSE06": 2.15, "r²SCAN": 2.15, "PBEsol": 1.93}, "parts_of_PBEsol's_shift_eV": {"initial_state": 1.54, "final_state": 0.39}, "change_eV": {"HSE06": 0.48, "r²SCAN": 0.47, "PBEsol": 0.44}, "parts_of_PBEsol's_change_eV": {"initial_state": 0.43, "final_state": 0.01}, "size_check_eV": 0.02}], "near_atoms_angstrom": {"Ga137": [0.0, 0.0, 0.0], "N121": [-1.8, -0.5, -0.17], "N132": [1.28, -1.37, -0.22], "N124": [0.46, 1.83, -0.19], "N92": [-0.03, 0.07, -2.63], "Al106": [-1.79, -0.49, -2.12], "Al109": [0.46, 1.86, -2.15], "Ga117": [1.34, -1.3, -2.21], "Ga139": [3.03, -0.74, 0.4], "Ga142": [-2.08, -2.31, 0.66], "Al136": [-3.11, 0.79, 0.42], "Ga140": [2.24, 2.3, 0.43], "Ga138": [-0.87, 3.14, 0.58], "Al144": [0.91, -3.16, 0.39], "N272": [2.63, -0.81, 2.23], "N122": [-2.63, 2.57, -0.09], "N126": [-0.83, -3.59, -0.15], "N157": [2.14, 2.22, 2.54], "Si201": [2.26, 0.49, 3.34]}, "PBEsol's initial-state changes of the near atoms' lines, with no hole, eV": {"Ga137 2p": 1.22, "N121 1s": 0.69, "N132 1s": 0.76, "N124 1s": 0.87, "N92 1s": 0.64, "Al106 2p": 0.46, "Al109 2p": 0.58, "Ga117 2p": 0.54, "Ga139 2p": 0.43, "Ga142 2p": 0.38, "Al136 2p": 0.37, "Ga140 2p": 0.45, "Ga138 2p": 0.41, "Al144 2p": 0.38, "N272 1s": 0.51, "N122 1s": 0.33, "N126 1s": 0.33}}, {"charge": "−1", "net_spin_moment_mu_B": 0, "Fermi levels at which our DFT code's HSE06 has it lowest of the charges that stayed at the defect, in eV over the valence edge of Al₀.₂₅Ga₀.₇₅N where that layer comes nearest, in a gap of 3.72 eV": [2.67, 3.72], "place": "0.5 Å into the Al₀.₂₅Ga₀.₇₅N from interface 1", "new_bonds_angstrom": {"Ga137–Si201": 2.53}, "broken_bonds_angstrom": {"Si201–N278": 2.96}, "atoms_with_a_hole": [{"atom": "Ga137", "which": "0.0 Å from the defect's centre", "place": "0.5 Å into the Al₀.₂₅Ga₀.₇₅N from interface 1", "bonds_angstrom": {"N121": 1.991, "N124": 2.008, "N132": 2.03, "Si201": 2.532}, "iao_charge": 0.56, "Ga 2p shift, eV": {"HSE06": -0.51, "r²SCAN": -0.53, "PBEsol": -0.49}, "parts_of_PBEsol's_shift_eV": {"initial_state": -0.3, "final_state": -0.19}, "change_eV": {"HSE06": -0.4, "r²SCAN": -0.44, "PBEsol": -0.4}, "parts_of_PBEsol's_change_eV": {"initial_state": -0.26, "final_state": -0.14}, "size_check_eV": 0.0}, {"atom": "Si201", "which": "2.5 Å from the defect's centre", "place": "1.7 Å into the amorphous Si₃N₄ from interface 1", "bonds_angstrom": {"N272": 1.728, "N241": 1.863, "N157": 2.097, "Ga137": 2.532}, "iao_charge": 1.03, "Si 2p shift, eV": {"HSE06": -0.88, "r²SCAN": -0.96, "PBEsol": -0.85}, "parts_of_PBEsol's_shift_eV": {"initial_state": -0.26, "final_state": -0.59}, "change_eV": {"HSE06": -1.48, "r²SCAN": -1.48, "PBEsol": -1.33}, "parts_of_PBEsol's_change_eV": {"initial_state": -0.99, "final_state": -0.34}, "size_check_eV": -0.04}, {"atom": "N157", "which": "3.4 Å from the defect's centre", "place": "1.3 Å into the amorphous Si₃N₄ from interface 1", "bonds_angstrom": {"H158": 1.027, "Si214": 1.84, "Ga140": 2.029, "Si201": 2.097}, "iao_charge": -0.86, "N 1s shift, eV": {"HSE06": 0.53, "r²SCAN": 0.59, "PBEsol": 0.47}, "parts_of_PBEsol's_shift_eV": {"initial_state": 0.21, "final_state": 0.26}, "change_eV": {"HSE06": -1.14, "r²SCAN": -1.09, "PBEsol": -1.02}, "parts_of_PBEsol's_change_eV": {"initial_state": -0.9, "final_state": -0.12}, "size_check_eV": -0.01}], "near_atoms_angstrom": {"Ga137": [0.0, 0.0, 0.0], "N121": [-1.79, -0.51, -0.72], "N124": [0.4, 1.78, -0.83], "N132": [1.21, -1.4, -0.83], "Si201": [1.29, 0.15, 2.17], "Ga139": [2.97, -0.8, -0.23], "N272": [2.56, -0.88, 1.59], "Ga140": [2.18, 2.25, -0.18], "Ga142": [-2.12, -2.32, 0.02], "Ga138": [-0.89, 3.08, -0.08], "Al106": [-1.77, -0.51, -2.65], "Al136": [-3.15, 0.74, -0.19], "Al109": [0.4, 1.78, -2.72], "Ga117": [1.25, -1.31, -2.76], "Al144": [0.87, -3.18, -0.25], "N92": [-0.07, 0.03, -3.32], "N157": [1.96, 2.1, 1.83]}, "PBEsol's initial-state changes of the near atoms' lines, with no hole, eV": {"Ga137 2p": -0.26, "N121 1s": -0.25, "N124 1s": -0.38, "N132 1s": -0.36, "Si201 2p": -0.99, "Ga139 2p": -0.32, "N272 1s": -0.5, "Ga140 2p": -0.45, "Ga142 2p": -0.27, "Ga138 2p": -0.3, "Al106 2p": -0.18, "Al136 2p": -0.29, "Al109 2p": -0.25, "Ga117 2p": -0.25, "Al144 2p": -0.29, "N92 1s": -0.25, "N157 1s": -0.9}}], "agreement_of_the_functionals_on_the_changes": {"margin": 0.1, "all methods": {"on_each_atom's_sign": {"agree": 6, "disagree": 0}, "on_each_pair's_order": {"agree": 15, "disagree": 0}}, "r²SCAN against HSE06": {"on_each_atom's_sign": {"agree": 6, "disagree": 0}, "on_each_pair's_order": {"agree": 15, "disagree": 0}, "mean_difference": -0.0133, "mean_absolute_difference_as_percent_of_the_mean_size": 3.8, "mean_absolute_difference_in_changes_between_atoms_as_percent_of_their_mean_size": 4.3}, "PBEsol against HSE06": {"on_each_atom's_sign": {"agree": 6, "disagree": 0}, "on_each_pair's_order": {"agree": 15, "disagree": 0}, "mean_difference": 0.0133, "mean_absolute_difference_as_percent_of_the_mean_size": 8.8, "mean_absolute_difference_in_changes_between_atoms_as_percent_of_their_mean_size": 9.9}}, "median minutes for one hole on 32 CPUs, with each functional starting from the last one's orbitals": {"PBEsol": 4.7, "r²SCAN": 5.5, "HSE06": 42.1}, "run_times": ["single points of the ground state in VASP, in PBEsol, then r²SCAN, then HSE06, 3 runs (291 to 292 atoms): 3,233 to 4,696 s each on 32 vCPUs (AMD EPYC, Intel Xeon).", "single points with a core hole in VASP, in PBEsol, then r²SCAN, then HSE06, 17 runs (291 to 292 atoms): 2,097 to 3,864 s each on 32 vCPUs (AMD EPYC, Intel Xeon)."]}